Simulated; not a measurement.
{"series": "Zn adatoms at steps of Ag", "what_changes": "the step", "about": "These values are gathered from the members' own records, and the series may have further members that aren't given here. A pair of members is compared in the methods that have both. The methods disagree on it if two put it in opposite orders, each by more than any stated margin, and it's otherwise too close to tell if one is within that margin. Signs are counted likewise. A percentage is null where the mean size is within the margin. Agreement between methods doesn't show that they're right.", "quantities": [{"quantity": "barrier for hopping along the step's foot, in eV", "methods_and_checks": ["Plane-wave PAW in the DFT code. Sites and paths were searched on a learned potential that was corrected to each member's first method, and were converged in every semilocal one, while any hybrid's values are single points. The steps lie only four to six rows apart, and wider terraces weren't tried. That, the slab's thinness and its k-mesh can each move a small value by a large part of itself. A barrier for hopping is the highest saddle on the lowest route that was found from the adatom's lowest site to a copy of it, less that site's energy. Against 5 measured barriers along steps, r²SCAN+rVV10's median error is 35% (0.27 eV), and against 10 measured Ehrlich–Schwoebel barriers it is 0.15 eV (120% of their mean size), with 0.68 eV the worst. PBEsol's are 39% and 136%, and RPBE's 30% and 98%. Always guessing the median measured value would err by 18% and 0.05 eV (44%), so both miss our marks. It was noticed afterwards that one measured descent probably counts from a trap at the step's brink. Counted so, r²SCAN+rVV10's median error falls to 0.10 eV (85%), which still misses. Real steps have kinks, at which descent can be easier."], "members": [{"member": "a B step (with a triangular microfacet) of Ag(111)", "note": "Its own record lists a doubt.", "r²SCAN+rVV10": 0.246, "PBEsol": 0.259, "RPBE": 0.166}, {"member": "a close-packed step of Ag(100)", "note": "Its own record lists a doubt.", "r²SCAN+rVV10": 0.329, "PBEsol": 0.354, "RPBE": 0.216}, {"member": "an A step (with a square microfacet) of Ag(111)", "note": "Its own record lists a doubt.", "r²SCAN+rVV10": 0.308, "PBEsol": 0.332, "RPBE": 0.227}], "agreement": {"margin": 0.02, "all methods": {"on_each_member's_sign": {"agree": 3, "disagree": 0}, "on_each_pair's_order": {"agree": 2, "disagree": 0, "too_close_to_tell": 1}}, "PBEsol against r²SCAN+rVV10": {"on_each_member's_sign": {"agree": 3, "disagree": 0}, "on_each_pair's_order": {"agree": 3, "disagree": 0}, "mean_difference": 0.0207, "mean_absolute_difference_as_percent_of_the_mean_size": 7.0, "mean_absolute_difference_in_changes_between_members_as_percent_of_their_mean_size": 14.5}, "RPBE against r²SCAN+rVV10": {"on_each_member's_sign": {"agree": 3, "disagree": 0}, "on_each_pair's_order": {"agree": 2, "disagree": 0, "too_close_to_tell": 1}, "mean_difference": -0.0913, "mean_absolute_difference_as_percent_of_the_mean_size": 31.0, "mean_absolute_difference_in_changes_between_members_as_percent_of_their_mean_size": 39.8}}}, {"quantity": "Ehrlich–Schwoebel barrier, by a hop, in eV", "methods_and_checks": ["Plane-wave PAW in the DFT code. Sites and paths were searched on a learned potential that was corrected to each member's first method, and were converged in every semilocal one, while any hybrid's values are single points. The steps lie only four to six rows apart, and wider terraces weren't tried. That, the slab's thinness and its k-mesh can each move a small value by a large part of itself. An Ehrlich–Schwoebel barrier is the descent's saddle less that of the terrace's hop. Against 5 measured barriers along steps, r²SCAN+rVV10's median error is 35% (0.27 eV), and against 10 measured Ehrlich–Schwoebel barriers it is 0.15 eV (120% of their mean size), with 0.68 eV the worst. PBEsol's are 39% and 136%, and RPBE's 30% and 98%. Always guessing the median measured value would err by 18% and 0.05 eV (44%), so both miss our marks. It was noticed afterwards that one measured descent probably counts from a trap at the step's brink. Counted so, r²SCAN+rVV10's median error falls to 0.10 eV (85%), which still misses. Real steps have kinks, at which descent can be easier."], "members": [{"member": "a B step (with a triangular microfacet) of Ag(111)", "note": "Its own record lists a doubt.", "r²SCAN+rVV10": 0.139, "PBEsol": 0.126, "RPBE": 0.007}, {"member": "a close-packed step of Ag(100)", "note": "Its own record lists a doubt.", "r²SCAN+rVV10": 0.149, "PBEsol": 0.134, "RPBE": 0.065}, {"member": "an A step (with a square microfacet) of Ag(111)", "note": "Its own record lists a doubt.", "r²SCAN+rVV10": 0.115, "PBEsol": 0.132, "RPBE": 0.003}], "agreement": {"margin": 0.02, "all methods": {"on_each_member's_sign": {"agree": 1, "disagree": 0, "too_close_to_tell": 2}, "on_each_pair's_order": {"agree": 0, "disagree": 0, "too_close_to_tell": 3}}, "PBEsol against r²SCAN+rVV10": {"on_each_member's_sign": {"agree": 3, "disagree": 0}, "on_each_pair's_order": {"agree": 0, "disagree": 0, "too_close_to_tell": 3}, "mean_difference": -0.00367, "mean_absolute_difference_as_percent_of_the_mean_size": 11.2, "mean_absolute_difference_in_changes_between_members_as_percent_of_their_mean_size": 94.1}, "RPBE against r²SCAN+rVV10": {"on_each_member's_sign": {"agree": 1, "disagree": 0, "too_close_to_tell": 2}, "on_each_pair's_order": {"agree": 1, "disagree": 0, "too_close_to_tell": 2}, "mean_difference": -0.109, "mean_absolute_difference_as_percent_of_the_mean_size": 81.4, "mean_absolute_difference_in_changes_between_members_as_percent_of_their_mean_size": 141.2}}}, {"quantity": "Ehrlich–Schwoebel barrier, by exchange, in eV", "methods_and_checks": ["Plane-wave PAW in the DFT code. Sites and paths were searched on a learned potential that was corrected to each member's first method, and were converged in every semilocal one, while any hybrid's values are single points. The steps lie only four to six rows apart, and wider terraces weren't tried. That, the slab's thinness and its k-mesh can each move a small value by a large part of itself. An Ehrlich–Schwoebel barrier is the descent's saddle less that of the terrace's hop. Against 5 measured barriers along steps, r²SCAN+rVV10's median error is 35% (0.27 eV), and against 10 measured Ehrlich–Schwoebel barriers it is 0.15 eV (120% of their mean size), with 0.68 eV the worst. PBEsol's are 39% and 136%, and RPBE's 30% and 98%. Always guessing the median measured value would err by 18% and 0.05 eV (44%), so both miss our marks. It was noticed afterwards that one measured descent probably counts from a trap at the step's brink. Counted so, r²SCAN+rVV10's median error falls to 0.10 eV (85%), which still misses. Real steps have kinks, at which descent can be easier."], "members": [{"member": "a B step (with a triangular microfacet) of Ag(111)", "note": "Its own record lists a doubt.", "r²SCAN+rVV10": 0.043, "PBEsol": 0.068, "RPBE": 0.046}, {"member": "a close-packed step of Ag(100)", "note": "Its own record lists a doubt.", "r²SCAN+rVV10": 0.074, "PBEsol": 0.087, "RPBE": 0.18}, {"member": "an A step (with a square microfacet) of Ag(111)", "note": "Its own record lists a doubt.", "r²SCAN+rVV10": 0.142, "PBEsol": 0.184, "RPBE": 0.14}], "agreement": {"margin": 0.02, "all methods": {"on_each_member's_sign": {"agree": 3, "disagree": 0}, "on_each_pair's_order": {"agree": 1, "disagree": 1, "too_close_to_tell": 1}}, "PBEsol against r²SCAN+rVV10": {"on_each_member's_sign": {"agree": 3, "disagree": 0}, "on_each_pair's_order": {"agree": 2, "disagree": 0, "too_close_to_tell": 1}, "mean_difference": 0.0267, "mean_absolute_difference_as_percent_of_the_mean_size": 30.9, "mean_absolute_difference_in_changes_between_members_as_percent_of_their_mean_size": 29.3}, "RPBE against r²SCAN+rVV10": {"on_each_member's_sign": {"agree": 3, "disagree": 0}, "on_each_pair's_order": {"agree": 2, "disagree": 1}, "mean_difference": 0.0357, "mean_absolute_difference_as_percent_of_the_mean_size": 42.9, "mean_absolute_difference_in_changes_between_members_as_percent_of_their_mean_size": 109.1}}}, {"quantity": "energy at the step's foot, from the terrace, in eV", "methods_and_checks": ["Plane-wave PAW in the DFT code. Sites and paths were searched on a learned potential that was corrected to each member's first method, and were converged in every semilocal one, while any hybrid's values are single points. The steps lie only four to six rows apart, and wider terraces weren't tried. That, the slab's thinness and its k-mesh can each move a small value by a large part of itself. It is negative where the step's foot binds the adatom more strongly than the terrace does. It wasn't checked against measurements."], "members": [{"member": "a B step (with a triangular microfacet) of Ag(111)", "note": "Its own record lists a doubt.", "r²SCAN+rVV10": -0.495, "PBEsol": -0.508, "RPBE": -0.291}, {"member": "a close-packed step of Ag(100)", "note": "Its own record lists a doubt.", "r²SCAN+rVV10": -0.271, "PBEsol": -0.267, "RPBE": -0.162}, {"member": "an A step (with a square microfacet) of Ag(111)", "note": "Its own record lists a doubt.", "r²SCAN+rVV10": -0.528, "PBEsol": -0.518, "RPBE": -0.325}], "agreement": {"margin": 0.02, "all methods": {"on_each_member's_sign": {"agree": 3, "disagree": 0}, "on_each_pair's_order": {"agree": 2, "disagree": 0, "too_close_to_tell": 1}}, "PBEsol against r²SCAN+rVV10": {"on_each_member's_sign": {"agree": 3, "disagree": 0}, "on_each_pair's_order": {"agree": 2, "disagree": 0, "too_close_to_tell": 1}, "mean_difference": 0.000333, "mean_absolute_difference_as_percent_of_the_mean_size": 2.1, "mean_absolute_difference_in_changes_between_members_as_percent_of_their_mean_size": 8.9}, "RPBE against r²SCAN+rVV10": {"on_each_member's_sign": {"agree": 3, "disagree": 0}, "on_each_pair's_order": {"agree": 3, "disagree": 0}, "mean_difference": 0.172, "mean_absolute_difference_as_percent_of_the_mean_size": 39.9, "mean_absolute_difference_in_changes_between_members_as_percent_of_their_mean_size": 37.0}}}, {"quantity": "adsorption energy at the step's foot, in eV", "methods_and_checks": ["Plane-wave PAW in the DFT code. Sites and paths were searched on a learned potential that was corrected to each member's first method, and were converged in every semilocal one, while any hybrid's values are single points. The steps lie only four to six rows apart, and wider terraces weren't tried. That, the slab's thinness and its k-mesh can each move a small value by a large part of itself. An adsorption energy is from the clean slab and the free atom, and is negative where the atom binds. Against 26 measured adsorption energies of metal atoms, nearly all on metals, r²SCAN+rVV10's median error is 26% (0.53 eV; always guessing the measured median gives 15%), and it binds too strongly in 21. That misses our mark of 10%."], "members": [{"member": "a B step (with a triangular microfacet) of Ag(111)", "note": "Its own record lists a doubt.", "r²SCAN+rVV10": -1.719, "PBEsol": -1.687, "RPBE": -0.771}, {"member": "a close-packed step of Ag(100)", "note": "Its own record lists a doubt.", "r²SCAN+rVV10": -1.68, "PBEsol": -1.655, "RPBE": -0.725}, {"member": "an A step (with a square microfacet) of Ag(111)", "note": "Its own record lists a doubt.", "r²SCAN+rVV10": -1.679, "PBEsol": -1.649, "RPBE": -0.746}], "agreement": {"margin": 0.02, "all methods": {"on_each_member's_sign": {"agree": 3, "disagree": 0}, "on_each_pair's_order": {"agree": 2, "disagree": 0, "too_close_to_tell": 1}}, "PBEsol against r²SCAN+rVV10": {"on_each_member's_sign": {"agree": 3, "disagree": 0}, "on_each_pair's_order": {"agree": 2, "disagree": 0, "too_close_to_tell": 1}, "mean_difference": 0.029, "mean_absolute_difference_as_percent_of_the_mean_size": 1.7, "mean_absolute_difference_in_changes_between_members_as_percent_of_their_mean_size": 17.5}, "RPBE against r²SCAN+rVV10": {"on_each_member's_sign": {"agree": 3, "disagree": 0}, "on_each_pair's_order": {"agree": 2, "disagree": 0, "too_close_to_tell": 1}, "mean_difference": 0.945, "mean_absolute_difference_as_percent_of_the_mean_size": 55.8, "mean_absolute_difference_in_changes_between_members_as_percent_of_their_mean_size": 55.0}}}]}